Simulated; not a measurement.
{"formula": "Y4Ti2Nb2O15", "space_group": "Imm2", "property": "band gap", "method": {"name": "HSE06, without phonons or spin–orbit coupling, but for the values that name the coupling", "program": "dft"}, "notes": ["Coordinates of k are in the reciprocal axes of the conventional cell."], "structure": {"cell": {"a": 7.14, "b": 7.277, "c": 10.229}, "sites": [["Y", "4c", 0.2483, 0, 0], ["Y", "4d", 0, 0.2446, 0.2443], ["Ti", "4c", 0.2346, 0, 0.5086], ["Nb", "4d", 0, 0.2377, 0.7444], ["O", "2a", 0, 0, 0.1256], ["O", "2a", 0, 0, 0.4001], ["O", "2a", 0, 0, 0.6341], ["O", "2a", 0, 0, 0.8606], ["O", "2b", 0, 0.5, 0.0658], ["O", "2b", 0, 0.5, 0.3688], ["O", "2b", 0, 0.5, 0.6688], ["O", "8e", 0.2024, 0.3008, 0.8626], ["O", "8e", 0.2293, 0.2295, 0.6117]], "relaxed_in": "r²SCAN", "starting_structure": "a calculated one from the Alexandria database"}, "values": {"band_gap_eV": 4.23, "gap_type": "indirect", "valence_top_at": "zone-boundary point k = (0.5, 0.5, 0)", "conduction_bottom_at": "Γ", "least_direct_gap_eV": 4.3, "least_direct_gap_at": "Γ", "band_gap_with_spin_orbit_eV": 4.22}, "ground_state": {"method": "r²SCAN", "program": "dft", "energy_above_hull_meV_per_atom": 66, "band_gap_eV": 3.1, "magnetic_order": "none"}, "notes_on_the_results": {"notes": ["The gap with spin–orbit coupling is HSE06's, less the 0.01 eV that the coupling takes from the gap in r²SCAN on this structure."], "on_the_method": {"known_error": "In our tests on 35 oxides of early transition metals to which it gave over 4 eV, HSE06's gap was always wider than the measured one, mostly an edge of absorption, by 1.0 eV on average."}}, "run_times": {"this_property": ["HSE06 single point with band energies (23 atoms, 3×3×3 k-mesh, bands at 6 k-points): 34 s on 16 vCPUs (AMD EPYC).", "r²SCAN+SOC single point with band energies (23 atoms, 48 k-points, with a search for the band edges over many further k-points): 68 s on 16 vCPUs (AMD EPYC).", "Together these used 27 vCPU-minutes.", "Of these, the runs added for a study of the band edges with spin–orbit coupling (methods run: r²SCAN+SOC) used 18 vCPU-minutes.", "A calculation may also rest on runs that weren't added for it."]}}